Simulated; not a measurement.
{"formula": "LiLa2RuO6", "space_group": "P2_1/c", "property": "dielectric response", "method": {"name": "r²SCAN finite displacements for the vibrations and the Born charges, by forces and Berry phases, and HSE06 perturbation theory for the electronic permittivity, at 0 K, in its magnetic order and averaged over that order's domains", "program": "dft", "known_error": "In our tests of this method on magnetic insulators in which HSE06 gave a value, most of them with a U, the electronic permittivity was typically 5% from the measured one (12 crystals, whose mean errors reached 10%), and the static one typically 7% (15, many measured at room temperature, whose mean errors reached 21%), but no tested crystal had a moment on a 4d or 5d metal."}, "notes": ["Perturbation theory here doesn't take r²SCAN with spin, so the electronic permittivity is HSE06's, on the same structure.", "The indices and the reflectance, at normal incidence, hold well below the gap and above the vibrations, and the polarisability is by Clausius and Mossotti's relation. A single permittivity is a mean over directions, and the single index and the reflectance follow from the mean electronic permittivity. The principal indices are listed lowest first, and the birefringence is their spread.", "Tensors have x along a and y in the plane of a and b, and a Born tensor is that of the atom at its site's listed position, with a row for each direction of the field. An element's sites are numbered in the structure's order.", "The listed frequencies are harmonic, at Γ and transverse, with each degenerate set given once. Stability away from Γ wasn't calculated.", "The remaining notes are on the crystal's structure and ground state.", "r²SCAN can choose the wrong magnetic order, or give one to a crystal that really has none."], "caution": "Some of these results are doubtful; see the notes after them.", "structure": {"cell": {"a": 5.548, "b": 5.648, "c": 9.599, "beta": 125.25}, "sites": [["Li", "2a", 0, 0, 0], ["La", "4e", 0.2404, 0.047, 0.7489], ["Ru", "2d", 0.5, 0, 0.5], ["O", "4e", 0.1769, 0.1981, 0.4589], ["O", "4e", 0.2604, 0.7184, 0.4565], ["O", "4e", 0.338, 0.0195, 0.2582]], "relaxed_in": "r²SCAN", "starting_structure": "a measured one from the Crystallography Open Database"}, "values": {"static_permittivity": 25.0, "electronic_permittivity": 5.06, "ionic_permittivity": 20.0, "refractive_index": 2.25, "principal_refractive_indices": [2.228, 2.252, 2.267], "birefringence": 0.039, "reflectance_below_the_gap": 0.148, "electronic_polarisability_Å3_per_formula_unit": 16.9, "static_permittivity_tensor": [[26.1, 0, 0.3], [0, 25.2, 0], [0.3, 0, 23.9]], "electronic_permittivity_tensor": [[5.1, 0, 0.07], [0, 5.07, 0], [0.07, 0, 5.01]], "born_charges_e": [{"site": "Li", "mean": 1.51, "tensor": [[1.48, 0.14, -0.19], [-0.13, 1.53, 0.03], [0.18, 0.05, 1.51]]}, {"site": "La", "mean": 4.29, "tensor": [[4.43, 0.34, 0.36], [0.27, 4.28, 0.12], [-0.24, 0.5, 4.17]]}, {"site": "Ru", "mean": 5.24, "tensor": [[5.36, -0.11, -0.39], [0.58, 5.13, -0.21], [0.55, 0.17, 5.25]]}, {"site": "O1", "mean": -2.53, "tensor": [[-3.13, 0.35, -0.34], [0.37, -2.21, 0.29], [-0.42, 0.11, -2.23]]}, {"site": "O2", "mean": -2.58, "tensor": [[-2.2, -0.46, -0.39], [-0.46, -3.29, -0.62], [-0.4, -0.53, -2.23]]}, {"site": "O3", "mean": -2.57, "tensor": [[-2.51, 0.22, 0.66], [0.23, -2.1, 0.27], [0.7, 0.3, -3.08]]}], "infrared_active_frequencies_cm-1": [76, 103, 107, 153, 157, 157, 172, 177, 187, 278, 280, 290, 293, 304, 308, 314, 315, 329, 332, 360, 366, 366, 373, 381, 395, 431, 434, 547, 550, 561, 567, 570, 619], "permittivity_that_each_adds": [0.15, 0.04, 0.12, 4.04, 3.18, 3.01, 0.81, 0.34, 0.24, 0.06, 0.04, 0.0, 1.02, 0.47, 0.02, 0.89, 0.6, 0.17, 0.58, 0.75, 0.14, 0.96, 0.82, 0.24, 0.2, 0.03, 0.02, 0.07, 0.33, 0.35, 0.01, 0.26, 0.01], "other_optical_frequencies_cm-1": [89, 95, 129, 135, 141, 157, 175, 189, 197, 241, 278, 281, 342, 373, 403, 407, 410, 464, 520, 533, 538, 610, 670, 684], "highest_polar_longitudinal_frequency_cm-1": 689}, "ground_state": {"method": "r²SCAN", "program": "dft", "energy_above_hull_meV_per_atom": 0, "magnetic_order": "antiferromagnetic"}, "notes_on_the_results": {"notes": ["Of the 20.0 that the ions add to the mean permittivity, 4.04 comes from the vibration at 153 cm⁻¹ (kinetic energy 38% La, 33% O and 29% Ru), 3.18 from that at 157 cm⁻¹ (39% Ru, 33% La and 28% O) and 3.01 from that at 157 cm⁻¹ (38% Ru, 35% La and 27% O). The lowest vibration that adds 0.1 or more is at 76 cm⁻¹ (85% La), and adds 0.15. The polar vibrations' mean frequency, weighted by what each adds and taken over inverse squares, is 186 cm⁻¹.", "The lowest optical vibration's kinetic energy is 85% La, and the highest one's 100% O.", "Where the gap without exact exchange is narrow or closed, as it is here, HSE06's electronic permittivity can be far off.", "The structure's symmetry forbids piezoelectricity.", "For comparison, the crystal was relaxed again and calculated wholly in PBEsol, with a U of 3.5 eV on Ru. Its volume there is 1.9% smaller. Its gap on the k-mesh is then 1.31 eV. That gives a mean electronic permittivity of 6.25 and a static one of 25.3, with the lowest vibration at 76 cm⁻¹. That relaxation, and any run in PBEsol with phonons or Berry phases, count in this record's times, but not in its values.", "The remaining notes are on the crystal's structure and ground state.", "Without a U, the gap in r²SCAN of a compound with moments on an open d shell can be several times too narrow.", "The ground state leaves out spin–orbit coupling, which is strong on Ru, and can change or remove the moments, and with them the order and any gap."]}, "run_times": {"this_property": ["r²SCAN finite-difference Γ-point phonons with their ground state (40 atoms, 48 k-points, spin-polarised): 36 min on 16 vCPUs (AMD EPYC).", "r²SCAN single point with Berry-phase polarisation, 61 runs (40 atoms, 5×5×5 k-mesh, spin-polarised): 43 s to 2.8 min each on 16 vCPUs (AMD EPYC), summing to 2.2 h.", "HSE06 single point (40 atoms, 16 k-points, spin-polarised): 62 s on 16 vCPUs (AMD EPYC).", "HSE06 DFPT permittivity and Born charges with their ground state (40 atoms, 16 k-points, further k-points of its own for the field's response, spin-polarised): 18 min on 32 vCPUs (AMD EPYC).", "PBEsol+U single point, 2 runs (40 atoms, spin-polarised): 14 s (16 k-points) and 37 s (90 k-points) on 16 vCPUs (AMD EPYC).", "PBEsol+U relaxation (40 atoms, 16 k-points, spin-polarised, 6 steps): 24 s on 16 vCPUs (AMD EPYC).", "PBEsol+U single point with band energies, 2 runs (40 atoms, 90 k-points, spin-polarised): 51 s (bands at 34 k-points) and 59 s (bands at 89 k-points) on 16 vCPUs (AMD EPYC).", "PBEsol+U DFPT Γ-point phonons, permittivity and Born charges with their ground state (40 atoms, 48 k-points, further k-points of its own for the field's response, spin-polarised): 9.2 min on 16 vCPUs (AMD EPYC).", "Together these used 58 vCPU-hours."]}}